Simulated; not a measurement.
{"formula": "InSbS3", "space_group": "Pnma", "property": "point defect", "of": {"defect": "In on Sb's site"}, "method": {"name": "r²SCAN+rVV10 supercell at one k-point, searched from several starting structures in PBEsol, corrected for its size, and set against HSE06's band edges, with the energies of the states that are stable or nearly so from a larger supercell of 120 atoms", "program": "VASP 6.6.1, with our DFT code for the band edges and the permittivity, and pydefect 0.10.1 for the correction", "known_error": "This sort of defect wasn't checked systematically, but donors' levels deeper than 0.1 eV were 0.4 eV from measured ones on average, and anion vacancies' 0.6 eV; formation energies were 0.5 eV off for Schottky and Frenkel pairs, nearly all in halides, and a like calculation of neutral oxygen vacancies was 0.8 eV off; those tests had no larger supercell."}, "notes": ["Charges from +2 to −2 were calculated, in a supercell of 60 atoms whose images lie 10.1 Å apart. There, at one mean-value k-point, away from Γ, VASP relaxed 24 defect structures with PBEsol, and then, with r²SCAN+rVV10, the best at each charge that the defect held. A relaxation stops, often at its first step in the second functional, once it is predicted to gain under 4 meV more in the first or 8 meV in the second, and that gain is counted. One that runs out of steps may have up to 50 meV left. The size correction (after Kumagai and Oba) uses a static permittivity of 16 to 37 by axis.", "The remaining notes are on the crystal's structure and ground state.", "The gap in r²SCAN+rVV10 is typically 20 to 30% too narrow, by our tests."], "caution": "The crystal's structure or ground state is in some doubt; see the notes after the results.", "values": {"host_band_gap_eV": 2.14, "stable_charges": [2, 0, -1, -2], "transition_levels": [{"charges": "+2/0", "above_valence_band_eV": 0.48, "below_conduction_band_eV": 1.66}, {"charges": "0/-1", "above_valence_band_eV": 1.71, "below_conduction_band_eV": 0.43}, {"charges": "-1/-2", "above_valence_band_eV": 1.8, "below_conduction_band_eV": 0.33}], "formation_energy_with_fermi_level_at_valence_band_top_eV": {"+2": -0.23, "+1": 0.77, "0": 0.72, "-1": 2.43, "-2": 4.23}, "formation_energy_with_fermi_level_in_mid_gap_eV": 0.72, "growth_for_these_energies": {"favours_the_defect": "most", "chemical_potentials_from_elements_at_0_K_eV": {"In": -1.08, "Sb": 0.0}, "in_equilibrium_with": ["solid In₂S₃ from the Materials Project"]}, "opposite_growth": {"chemical_potentials_from_elements_at_0_K_eV": {"In": -1.19, "Sb": 0.0}, "in_equilibrium_with": ["solid Sb₂S₃ from the Materials Project"], "adds_to_formation_energy_eV": 0.11}, "unpaired_electrons": {"+2": 0, "0": 0, "-1": 1, "-2": 0}, "capture_of_a_carrier": {"charge_before": -1, "captures": "hole", "zero_phonon_line_eV": 1.71, "relaxation_energy_eV": 0.59, "mean_phonon_energy_meV": 21, "huang_rhys_factor": 28.6, "classical_barrier_to_nonradiative_capture_eV": 0.53, "emission_peak_if_radiative_eV": 1.12, "emission_width_at_300_K_eV": 0.42}}, "structure": {"cell": {"a": 9.325, "b": 3.824, "c": 13.277}, "sites": [["In", "4c", 0.1526, 0.25, 0.0438], ["Sb", "4c", 0.0268, 0.25, 0.6505], ["S", "4c", 0.001, 0.25, 0.8833], ["S", "4c", 0.1587, 0.25, 0.484], ["S", "4c", 0.3094, 0.25, 0.2082]], "relaxed_in": "r²SCAN+rVV10", "starting_structure": "a calculated one from the Materials Project"}, "ground_state": {"method": "r²SCAN+rVV10", "program": "our DFT code", "energy_above_hull_meV_per_atom": 0, "magnetic_order": "none"}, "notes_on_the_results": {"notes": ["Aligned by the mean electrostatic potential, HSE06's valence-band top lies 0.30 eV below r²SCAN+rVV10's, and its conduction-band bottom 0.21 eV above r²SCAN+rVV10's, whose gap is 1.62 eV with the supercell's settings. These values leave out spin–orbit coupling, which narrows the ground state's gap by 0.03 eV. Unless it is said below, a deep level stays put while those edges move, so its depth changes by that edge's shift.", "With r²SCAN+rVV10, VASP also relaxed the states that are stable or nearly so in a larger supercell, of 120 atoms whose images lie 14.8 Å apart, and corrected them likewise. That changed their energies by −0.10 eV at +2, 0.00 eV at +1, +0.02 eV at 0, −0.05 eV at −1 and −0.16 eV at −2. The results include those changes, while the structures, the relaxation that follows a capture and any other state's energy are the first cell's. Counting from the valence-band top, the first cell alone gave (+2/0) at 0.41 eV; (0/−1) at 1.77 eV; (−1/−2) at 1.92 eV. A still larger cell might move (−1/−2) by up to as much again, either way.", "The level (+2/0) takes more than one electron at once (negative U), and there the charge +1 lies 0.52 eV higher.", "At a charge of −2, it has 6 S at 2.93 to 3.13 Å, where Sb had 6 S at 2.53 to 3.14 Å, and lies 0.4 Å off the site. At a charge of −1, with one unpaired electron and 48% of the atoms' spin on one In, it has 6 S at 2.68 to 3.11 Å, where Sb had 6 S at 2.53 to 3.14 Å. At a charge of 0, it has 5 S at 2.48 to 2.71 Å, where Sb had 3 S at 2.53 to 2.56 Å, and lies 0.6 Å off the site. At a charge of +2, it has 5 S at 2.46 to 2.70 Å, where Sb had 3 S at 2.53 to 2.56 Å, and lies 0.6 Å off the site, and one S atom has moved 1.0 Å off its site.", "At a charge of −1 the defect can capture a hole from the valence-band top, which frees 1.71 eV. The atoms then move, by 7.8 amu^½ Å in mass-weighted distance, and give 0.59 eV to phonons, so the emission peaks at 1.12 eV. Of that relaxation, 0.13 eV is the correction for the cell's size, mostly for the ions' polarisation beyond it. The motion and its forces are only those within the cell. By the forces that set off that motion, the phonons' mean energy is 21 meV, and so the Huang–Rhys factor is 29. That makes the band 0.26 eV wide at half its height in the cold, and 0.42 eV at 300 K. The two states' parabolas cross 0.53 eV up, which is the classical barrier to capture without light. Any error in HSE06's gap passes into these energies. Stiff modes rule the phonons' mean energy, so the Huang–Rhys factor is a lower bound. In our tests in GaN, this method's emission peaks were 0.15 to 0.9 eV too low.", "With the Fermi level less than 0.12 eV above the valence-band top, or less than 0.02 eV below the conduction-band bottom, its energy is below zero, so it would form until it had pushed the Fermi level back.", "The charge −1 is stable by only 0.05 eV, which is within this method's error, so it may not be stable at all. This In has no valence electron left to give once the defect's charge is 0, so at +2 the further holes are on the host's atoms, some of which may have formed a new bond. Only the nearest neighbours are listed, so longer bonds may be left out.", "The remaining notes are on the crystal's structure and ground state.", "Learned potentials relaxed some other structures of this formula and put them higher, and DFT didn't calculate them, so one may still be lower."]}, "run_times": {"this_property": ["Our DFT code, r²SCAN single point, 2 runs (20 atoms): 11 s (20 k-points) and 27 s (84 k-points) on 4 vCPUs (AMD EPYC).", "Our DFT code, r²SCAN single point with band energies, 2 runs (20 atoms, 20 k-points): 8 s (bands at 24 k-points) and 14 s (bands at 67 k-points) on 16 vCPUs (AMD EPYC).", "Our DFT code, r²SCAN single point with band energies (20 atoms, 48 k-points, bands at 4 k-points): 20 s on 4 vCPUs (AMD EPYC).", "Our DFT code, HSE06 single point with band energies (20 atoms, 24 k-points, bands at 7 k-points): 4.7 min on 16 vCPUs (AMD EPYC).", "Our DFT code, r²SCAN DFPT Γ-point phonons, permittivity and Born charges with their ground state (20 atoms, 36 k-points, further k-points of its own for the field's response): 95 s on 16 vCPUs (AMD EPYC).", "pydefect, finite-size charge corrections, 25 runs: 2 to 3 s each on 4 vCPUs (AMD EPYC), summing to 68 s.", "Its runs, timed or not, include those on the perfect crystal, and any on an element, but not those behind its hull of competing phases."]}}